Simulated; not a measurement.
{"formula": "PbSe2", "space_group": "Pa-3", "property": "phonon spectrum", "method": {"name": "harmonic phonons by finite displacements in r²SCAN+rVV10", "program": "The DFT code for the forces and phonopy 4.13 for the interpolation, with our own scripts for the force constants and sums", "known_error": "In our tests of r²SCAN on insulators without moments, the highest optical frequency at Γ, without any longitudinal shift, was typically 1.3% from the measured one (91 crystals) and the entropy at 298 K 1.2% (62), with nine in ten within about 6 and 4%, but one soft polar mode was 30% too low."}, "notes": ["The force constants are from frozen waves at 4 distinct wavevectors, on a superlattice that is at least 14 Å across.", "The LO–TO splitting is from Born charges and ε∞ found by perturbation theory with r²SCAN.", "The sums over the modes are given whether or not the crystal survives to each temperature, and leave out anharmonicity and thermal expansion.", "An instability between the calculated wavevectors could be missed, as could a weak one to a uniform strain.", "The Debye temperature is that of a Debye spectrum with the same mean frequency, and can lie far from the usual one, which rests on the sound waves.", "The dispersion's lines are in the reciprocal axes of the conventional cell, and run from Γ up to the wave that doubles the primitive cell. A point with * is interpolated, which is least sure for the lowest branches, and can make a real mode imaginary. At ζ = 0 the longitudinal modes have their shift for that direction.", "The vibrations are calculated without spin–orbit coupling, which can shift them with such heavy atoms.", "The remaining notes are on the crystal's structure and ground state.", "The ground state's two gaps alone don't show whether spin–orbit coupling has inverted the bands.", "Without spin–orbit coupling, the gap in r²SCAN+rVV10 of a compound of Pb, Bi or Po can be far wider than the real one, as it is in PbTe and Bi₂Te₃.", "With spin–orbit coupling a gap in r²SCAN+rVV10 is usually too narrow, unless the bands are inverted, so it needn't be nearer the real one than the gap without."], "caution": "Some of these results are doubtful; see the notes after them.", "structure": {"cell": {"a": 7.179}, "sites": [["Pb", "4a", 0, 0, 0], ["Se", "8c", 0.4048, 0.4048, 0.4048]], "relaxed_in": "r²SCAN+rVV10", "starting_structure": "a calculated one from the Open Quantum Materials Database"}, "values": {"has_imaginary_modes": null, "highest_frequency_cm-1": 271, "optical_frequencies_at_gamma_cm-1": [13, 13, 27, 27, 27, 33, 33, 33, 37, 64, 64, 64, 73, 73, 84, 84, 84, 85, 92, 92, 92, 118, 118, 118, 118, 118, 127, 127, 127, 264, 264, 264, 271], "frequencies_at_zone_boundary_cm-1": {"R": [4, 4, 4, 4, 31, 31, 31, 31, 61, 61, 61, 61, 90, 90, 90, 90, 99, 99, 99, 99, 107, 107, 107, 107, 112, 112, 112, 112, 118, 118, 118, 118, 262, 262, 262, 262], "X": [14, 14, 18, 18, 32, 32, 33, 33, 50, 50, 53, 53, 70, 70, 70, 70, 80, 80, 82, 82, 105, 105, 107, 107, 115, 115, 121, 121, 124, 124, 124, 124, 263, 263, 266, 266], "M": [21, 21, 21, 21, 31, 31, 31, 31, 65, 65, 65, 65, 70, 70, 70, 70, 97, 97, 97, 97, 102, 102, 102, 102, 114, 114, 114, 114, 124, 124, 124, 124, 263, 263, 263, 263]}, "dispersion_cm-1": {"(ζ, 0, 0)": {"ζ = 0": [0, 0, 0, 13, 13, 27, 27, 27, 33, 33, 33, 37, 64, 64, 65, 73, 73, 84, 84, 84, 85, 92, 92, 118, 118, 118, 118, 118, 127, 127, 127, 129, 264, 264, 264, 271], "ζ = 1/4*": [10, 10, 14, 24, 31, 31, 33, 33, 34, 36, 42, 43, 66, 67, 73, 74, 82, 82, 82, 86, 87, 92, 94, 116, 118, 119, 120, 120, 125, 126, 126, 128, 263, 263, 264, 269], "ζ = 1/2": [14, 14, 18, 18, 32, 32, 33, 33, 50, 50, 53, 53, 70, 70, 70, 70, 80, 80, 82, 82, 105, 105, 107, 107, 115, 115, 121, 121, 124, 124, 124, 124, 263, 263, 266, 266]}, "(ζ, ζ, 0)": {"ζ = 0": [0, 0, 0, 13, 13, 27, 27, 27, 33, 33, 33, 37, 64, 64, 65, 73, 73, 84, 84, 84, 85, 92, 92, 118, 118, 118, 118, 118, 127, 127, 127, 129, 264, 264, 264, 271], "ζ = 1/4*": [14, 15, 26, 27, 28, 30, 31, 37, 43, 47, 49, 51, 68, 70, 71, 79, 83, 84, 87, 88, 91, 94, 97, 115, 116, 117, 119, 120, 123, 125, 127, 129, 263, 264, 264, 268], "ζ = 1/2": [21, 21, 21, 21, 31, 31, 31, 31, 65, 65, 65, 65, 70, 70, 70, 70, 97, 97, 97, 97, 102, 102, 102, 102, 114, 114, 114, 114, 124, 124, 124, 124, 263, 263, 263, 263]}, "(ζ, ζ, ζ)": {"ζ = 0": [0, 0, 0, 13, 13, 27, 27, 27, 33, 33, 33, 37, 64, 64, 65, 73, 73, 84, 84, 84, 85, 92, 92, 118, 118, 118, 118, 118, 127, 127, 127, 129, 264, 264, 264, 271], "ζ = 1/4*": [15, 15, 27, 27, 27, 32, 35, 35, 46, 55, 55, 57, 69, 69, 71, 82, 86, 86, 92, 93, 93, 100, 100, 113, 116, 116, 118, 118, 123, 123, 126, 128, 263, 263, 263, 266], "ζ = 1/2": [4, 4, 4, 4, 31, 31, 31, 31, 61, 61, 61, 61, 90, 90, 90, 90, 99, 99, 99, 99, 107, 107, 107, 107, 112, 112, 112, 112, 118, 118, 118, 118, 262, 262, 262, 262]}}, "density_of_states": {"bin_width_cm-1": 20, "percent_of_modes": [6, 17, 7, 12, 16, 18, 12, 0, 0, 0, 0, 0, 0, 11]}, "mean_frequency_cm-1": 97, "mean_frequency_by_element_cm-1": {"Pb": 59, "Se": 116}, "debye_temperature_of_the_mean_frequency_K": 186, "widest_gap_cm-1": 132, "branch_groups": [{"branches": 32, "range_cm-1": [0, 130], "kinetic_energy_percent": {"Se": 63, "Pb": 37}}, {"branches": 4, "range_cm-1": [262, 271], "kinetic_energy_percent": {"Se": 100}}], "zero_point_energy_meV_per_atom": 18.1, "vibrational_free_energy_meV_per_atom": {"50 K": 15, "100 K": 5, "200 K": -30, "298 K": -77, "600 K": -265, "1000 K": -574}, "vibrational_entropy_J_per_K_mol_atoms": {"50 K": 13.0, "100 K": 25.4, "200 K": 40.9, "298 K": 50.5, "600 K": 67.7, "1000 K": 80.4}, "isochoric_heat_capacity_J_per_K_mol_atoms": {"50 K": 14.9, "100 K": 20.7, "200 K": 23.6, "298 K": 24.3, "600 K": 24.8, "1000 K": 24.9}, "isochoric_specific_heat_at_298_K_J_per_g_K": 0.2, "mean_on_site_force_constant_N_per_m": {"Pb": 56, "Se": 88}, "rms_displacement_along_one_axis_at_298_K_Å": null, "rms_displacement_along_one_axis_at_0_K_Å": null}, "ground_state": {"method": "r²SCAN+rVV10", "program": "dft", "energy_above_hull_meV_per_atom": 67, "magnetic_order": "none"}, "notes_on_the_results": {"notes": ["The mode of 4 cm⁻¹ at R is within the calculation's noise of zero, and so might be imaginary.", "The optical frequencies at Γ are without the shift of the longitudinal modes, which takes none above the highest.", "The zone's boundary is listed only where a wave doubles the cell. The softest mode there has 66% of its kinetic energy on Pb and 34% on Se. Pb moves furthest.", "A mode at Γ or on the zone's boundary is too soft, beside the calculation's noise, to be sure of its frequency or that it's real, so the displacements are unsettled and may be far off, and the sums at 50 to 200 K are less sure than the rest.", "The remaining notes are on the crystal's structure and ground state.", "Another structure of this formula, one from the Materials Project in space group I4/mcm, lies 37 meV per atom below the crystal."]}, "run_times": {"this_property": ["r²SCAN+rVV10 single point (12 atoms, 128 k-points): 16 s on 4 vCPUs (AMD EPYC).", "r²SCAN+rVV10 single point, 16 runs: from 21 s (12 atoms, 128 k-points) to 89 s (24 atoms, 64 k-points) on 16 vCPUs (AMD EPYC), summing to 15 min.", "r²SCAN DFPT permittivity and Born charges with their ground state (12 atoms, 54 k-points, 432-point k-mesh for the density and further k-points of its own for the field's response): 80 s on 16 vCPUs (AMD EPYC).", "phonopy, phonon spectrum and thermal properties from given force constants (12 atoms): 2 s on 4 vCPUs (Intel Xeon).", "phonopy, phonon density of states from given force constants (12 atoms): 1 s on 4 vCPUs (Intel Xeon).", "phonopy, phonon dispersion from given force constants (12 atoms): 1 s on 4 vCPUs (Intel Xeon).", "Together these used 4.3 vCPU-hours."]}}